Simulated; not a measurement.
{"formula": "Hf2ON2", "space_group": "P1", "property": "orbital make-up of the electronic states", "method": {"name": "r²SCAN, with Löwdin's projections of the states", "program": "our DFT code", "known_error": "In our tests on 61 crystals, our DFT code and VASP agreed within 0.05 eV on a centre and 1 point on a share nine times in ten, but another choice of orbitals often changes a share by 10 to 60% of itself, and typically moves a centre by 0.1 eV, or by 0.3 for an early metal's d and 0.7 for a metal's p."}, "notes": ["Our DFT code projects the states on free atoms' orbitals, made orthogonal by Löwdin's method, and our own script averages over energy, so counts and shares are approximate.", "A shell's centre is the mean energy of the middle 80% of its filled states, over all its element's atoms, and its marks are the means around their 10% and 90% points. Its count includes its share of the bonds, so a formally empty shell has one too.", "What a shell has below the lowest energy that is counted, as in the 2s bands of N, O and F, is left out, so its count can be short.", "Energies are from the valence-band top, and states are counted down to −12 eV. A shell may have gaps between its marks, so its centre is a mean and needn't be a level. Weight in a distant band can pull a mark far out, and the centre too.", "The shares of the highest filled and the lowest empty state are means over any states that are degenerate with them. Those within 0.3 eV can differ, since a flatter band nearby can outweigh that state.", "The rest of the states lies in shells that aren't named, such as most elements' outer s, or in no orbital, as between the atoms. Most metals' empty p shells aren't projected on, so their neighbours' counts and shares take in part of that weight.", "These states are calculated without spin–orbit coupling, which would split Hf 5d.", "The remaining notes are on the crystal's structure and ground state.", "The gap in r²SCAN is typically 20 to 30% too narrow, by our tests."], "structure": {"cell": {"a": 8.683, "b": 8.696, "c": 8.703, "alpha": 109.38, "beta": 109.34, "gamma": 109.37}, "sites": [["Hf", "1a", 0, 0, 0], ["Hf", "1a", 0.0035, 0.5029, 0.5039], ["Hf", "1a", 0.0386, 0.246, 0.7152], ["Hf", "1a", 0.21, 0.4502, 0.1687], ["Hf", "1a", 0.2332, 0.207, 0.4562], ["Hf", "1a", 0.2642, 0.7167, 0.9691], ["Hf", "1a", 0.2879, 0.9674, 0.7485], ["Hf", "1a", 0.475, 0.1904, 0.22], ["Hf", "1a", 0.4995, 0.4261, 0.9334], ["Hf", "1a", 0.505, 0.9328, 0.4344], ["Hf", "1a", 0.5365, 0.7575, 0.7179], ["Hf", "1a", 0.7178, 0.4742, 0.6843], ["Hf", "1a", 0.7452, 0.2197, 0.9574], ["Hf", "1a", 0.7624, 0.717, 0.4681], ["Hf", "1a", 0.7809, 0.9653, 0.2592], ["Hf", "1a", 0.9566, 0.686, 0.2146], ["O", "1a", 0.1987, 0.9378, 0.9507], ["O", "1a", 0.2172, 0.7242, 0.2087], ["O", "1a", 0.4714, 0.6713, 0.4339], ["O", "1a", 0.4772, 0.4851, 0.6981], ["O", "1a", 0.4902, 0.1814, 0.4843], ["O", "1a", 0.736, 0.9758, 0.001], ["O", "1a", 0.9803, 0.4848, 0.7438], ["O", "1a", 0.9907, 0.4447, 0.2402], ["N", "1a", 0.0108, 0.252, 0.454], ["N", "1a", 0.0243, 0.7604, 0.4989], ["N", "1a", 0.0244, 0.9423, 0.2254], ["N", "1a", 0.2388, 0.1707, 0.6915], ["N", "1a", 0.2699, 0.2654, 0.2423], ["N", "1a", 0.2894, 0.7023, 0.7342], ["N", "1a", 0.2945, 0.4906, 0.9791], ["N", "1a", 0.5153, 0.9892, 0.6949], ["N", "1a", 0.5183, 0.9548, 0.1928], ["N", "1a", 0.5222, 0.2261, 0.0124], ["N", "1a", 0.702, 0.6805, 0.1949], ["N", "1a", 0.7207, 0.4415, 0.4269], ["N", "1a", 0.7636, 0.4537, 0.9298], ["N", "1a", 0.7805, 0.9877, 0.5145], ["N", "1a", 0.7932, 0.7495, 0.7421], ["N", "1a", 0.9756, 0.2032, 0.9241]], "relaxed_in": "r²SCAN", "starting_structure": "a calculated one from the Materials Project"}, "values": {"filled_shells": {"Hf 5d": {"electrons_per_atom": 1.9, "centre_eV": -3.32, "lower_mark_eV": -5.2, "upper_mark_eV": -1.2}, "O 2p": {"electrons_per_atom": 5.0, "centre_eV": -4.08, "lower_mark_eV": -5.4, "upper_mark_eV": -1.7}, "N 2p": {"electrons_per_atom": 4.2, "centre_eV": -2.17, "lower_mark_eV": -4.2, "upper_mark_eV": -0.6}}, "shares_within_0.3_eV_of_the_valence_band_top_percent": {"N 2p": 79, "Hf 5d": 10, "O 2p": 6, "the rest": 5}, "shares_within_0.3_eV_of_the_conduction_band_bottom_percent": {"Hf 5d": 89, "N 2p": 6, "O 2p": 2, "the rest": 2}, "shares_of_the_highest_filled_state_percent": {"N 2p": 82, "Hf 5d": 8, "O 2p": 5, "the rest": 4}, "shares_of_the_lowest_empty_state_percent": {"Hf 5d": 92, "N 2p": 5, "O 2p": 2, "the rest": 2}}, "ground_state": {"method": "r²SCAN", "program": "our DFT code", "energy_above_hull_meV_per_atom": 0, "magnetic_order": "none"}, "run_times": {"this_property": ["Our DFT code, r²SCAN single point with density of states (40 atoms, 4×4×4 k-mesh, 8×8×8 k-mesh for the density of states): 16 min on 16 vCPUs (Intel Xeon)."]}}